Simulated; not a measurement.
{"formula": "ScTiZn2", "space_group": "P4/mmm", "property": "plasma frequency and Fermi velocity", "method": {"name": "r²SCAN", "program": "The DFT code and BoltzTraP2 26.3.1", "known_error": "In our tests on 28 metals, its plasma frequencies missed the measured ones by 13% in the median and were mostly too high, most of all in the magnets Fe and FeSn, at 1.7 and 2.6 times the measured."}, "notes": ["BoltzTraP2 interpolated the bands from 646 irreducible k-points. The sums over the Fermi surface are at 300 K, without spin–orbit coupling, averaged over magnetic domains. The plasma frequency is Drude's, unscreened. All electrons are taken to have one mean free path λ, which isn't calculated. Correlations that make electrons heavier are left out.", "These are the figures of the magnetic order that is given, and can change much with that order.", "The remaining notes are on the crystal's structure and ground state.", "r²SCAN can give a metal moments that are too large, or that the real one lacks, and can choose the wrong order."], "caution": "The crystal's structure or ground state is in some doubt; see the notes after the results.", "structure": {"cell": {"a": 3.271, "c": 6.312}, "sites": [["Sc", "1a", 0, 0, 0], ["Ti", "1b", 0, 0, 0.5], ["Zn", "2h", 0.5, 0.5, 0.2683]], "relaxed_in": "r²SCAN", "starting_structure": "a calculated one from the Alexandria database"}, "values": {"plasma_frequency_eV": 3.17, "rms_fermi_velocity_1e5_m_per_s": 3.75, "resistivity_times_mean_free_path_1e-16_ohm_m2": 19.6, "lowest_plasma_frequency_eV": 2.71, "highest_plasma_frequency_eV": 3.37, "resistivity_times_mean_free_path_along_best_axis_1e-16_ohm_m2": 17.9, "resistivity_times_mean_free_path_along_worst_axis_1e-16_ohm_m2": 24.2}, "ground_state": {"method": "r²SCAN", "program": "dft", "energy_above_hull_meV_per_atom": 29, "magnetic_order": "antiferromagnetic"}, "notes_on_the_results": {"notes": ["The plasma frequency is 3.37 eV in the ab plane and 2.71 along c, with a root mean square of 3.17. On their own k-mesh, these sums have 0.46 states per eV and atom at the Fermi level.", "The resistivity times λ is 17.9 × 10⁻¹⁶ Ω m² in the ab plane and 24.2 along c, with a harmonic mean of 19.6.", "The remaining notes are on the crystal's structure and ground state.", "In its magnetic order, a distortion strains the crystal by up to 0.6%, which is averaged out in the structure that is given."]}, "run_times": {"this_property": ["r²SCAN single point with band energies, 5 runs (8 atoms, 1,600 k-points, spin-polarised): from 19 s (bands at 99 k-points) to 27 s (bands at 646 k-points) on 16 vCPUs (AMD EPYC), summing to 1.9 min.", "BoltzTraP2, band interpolation and Boltzmann transport, 3 runs (8 atoms, 12 bands): from 6 s (99 irreducible k-points) to 7 s (646 irreducible k-points) on 4 vCPUs (AMD EPYC), summing to 20 s.", "Together these used 31 vCPU-minutes."]}}